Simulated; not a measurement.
{"material": "amorphous Si₆₄B₃₆ oxynitride with 64% N", "nominal_atomic_percent": {"B": 15.13, "N": 37.1, "O": 20.87, "Si": 26.9}, "how_its_cells_were_made": "The learned potential PET-MAD-S 1.6 cooled 6 melts of about 100 atoms (starting temperature 3900 to 4300 K) at 110 to 120 K/ps, with its pressure corrected to DFT's, to 45% of their starting temperature, and then to 300 K in a few ps. VASP, in r²SCAN+rVV10 without spin, then relaxed each glass's atoms and volume at 0 K. Springs kept the hot anions from pairing. So fast a quench leaves more disorder than a real glass has, and the composition may really crystallise or unmix.", "caution": "Some of these results are doubtful; see the notes after them.", "cell": "Number 2 of 6. One cell's values scatter about the glass's.", "atoms_in_the_cell": {"B": 15, "N": 37, "O": 21, "Si": 27}, "structure": {"method": "A learned potential's quench, last relaxed in r²SCAN+rVV10 by our DFT code.", "cubic_cell_side_angstrom": 10.378, "positions_angstrom": {"B": [[6.88, 1.66, 3.72], [9.82, 6.41, 1.91], [3.03, 9.19, 3.75], [0.93, 6.45, 0.22], [5.39, 0.64, 1.64], [5.69, 9.96, 4.12], [7.85, 6.84, 2.8], [9.31, 1.99, 3.54], [1.14, 8.2, 2.24], [7.99, 7.01, 0.04], [0.78, 2.12, 2.29], [8.24, 10.28, 4.53], [10.18, 4.14, 2.85], [3.01, 0.49, 5.44], [1.26, 3.99, 7.86]], "N": [[4.83, 3.0, 8.85], [6.48, 6.97, 10.04], [4.12, 4.23, 6.34], [3.06, 9.17, 8.9], [4.74, 7.18, 1.87], [6.89, 9.71, 4.97], [1.42, 2.9, 6.86], [8.41, 6.76, 1.54], [5.65, 0.9, 3.3], [6.37, 9.65, 1.47], [2.16, 10.08, 4.5], [5.6, 1.91, 0.88], [0.94, 9.79, 10.17], [10.23, 4.19, 8.06], [10.08, 1.57, 8.72], [2.38, 4.39, 8.65], [4.07, 3.25, 2.94], [2.42, 8.17, 2.89], [1.65, 6.98, 9.49], [6.48, 2.79, 4.45], [4.05, 10.24, 1.26], [0.7, 1.44, 1.08], [4.53, 9.15, 3.74], [0.19, 8.62, 7.79], [7.64, 6.97, 4.06], [8.5, 5.99, 9.35], [8.18, 1.11, 3.74], [0.26, 1.47, 3.53], [0.27, 9.33, 2.53], [8.75, 0.52, 0.64], [7.61, 7.34, 7.05], [5.02, 0.28, 9.03], [8.4, 8.46, 9.86], [3.55, 1.83, 5.2], [2.62, 1.51, 9.44], [0.59, 7.17, 1.4], [1.02, 3.52, 2.4]], "O": [[5.64, 4.72, 1.13], [7.91, 4.85, 5.75], [8.88, 3.38, 10.31], [6.54, 2.93, 6.96], [9.11, 3.32, 3.23], [2.75, 5.5, 2.34], [8.94, 2.49, 6.18], [9.5, 9.82, 4.89], [6.07, 5.22, 7.97], [7.33, 1.67, 9.12], [3.5, 6.46, 4.58], [10.0, 5.49, 2.9], [5.67, 6.33, 5.7], [3.41, 10.26, 6.55], [2.18, 4.13, 4.62], [3.36, 6.59, 7.28], [7.99, 9.78, 7.48], [4.1, 5.98, 9.8], [0.31, 5.2, 0.2], [3.36, 3.55, 0.59], [5.4, 8.82, 7.09]], "Si": [[3.23, 3.12, 9.42], [9.54, 4.7, 9.55], [5.35, 3.85, 7.51], [7.66, 9.62, 0.43], [2.76, 3.24, 5.83], [3.44, 6.79, 2.98], [2.87, 6.04, 8.78], [4.26, 9.7, 7.81], [1.38, 8.61, 8.97], [5.76, 1.72, 9.51], [4.8, 2.3, 4.12], [4.88, 8.87, 1.95], [1.03, 1.11, 9.76], [7.06, 6.35, 8.53], [6.92, 8.95, 6.58], [10.35, 10.25, 1.13], [10.13, 2.62, 7.31], [3.55, 0.06, 9.99], [0.48, 10.23, 3.98], [4.13, 5.95, 5.97], [7.54, 3.29, 5.76], [9.0, 8.64, 8.18], [7.28, 6.34, 5.55], [8.76, 1.82, 9.85], [2.51, 4.06, 3.02], [5.25, 6.2, 0.52], [4.78, 3.37, 1.37]]}}, "density": {"method": "The volume that VASP's r²SCAN+rVV10 gave after the learned potential's quench.", "known_error": "It was 4% from the measured density (root mean square) in 45 oxide glasses and dense films.", "g_per_cm3": 2.64}, "thermal_conductivity": {"method": "Calculated by the harmonic theory of Allen and Feldman, in r²SCAN+rVV10 without spin, by our plane-wave PAW DFT code. That relaxed the cell's atoms again at its volume, to 0.003 eV/Å, and found its force constants by perturbation theory, at 500 eV and Γ. They were interpolated to 4×4×4 wavevectors, with the long-ranged forces of the Born charges. A mode's diffusivity sums its couplings to the others by the heat flux, and we gave that sum's delta function a Gaussian's standard deviation of 2 meV, which is four spacings of the lower half of the modes. The modes have Bose–Einstein statistics, and the structure is frozen at every temperature. Anharmonicity, the long free paths of sound waves, any electrons' heat and a film's interfaces are left out.", "known_error": "It usually reads low, and it failed its check on films. For about 55 bulk oxide glasses at room temperature, it gave a median 0.8 of the measured value, and 0.65 to 1.1 for eight in ten. About a quarter of those were measured as diffusivities, which we multiplied by our own heat capacities. For 19 oxide and nitride films the median was 0.8 too, but that range was 0.5 to 1.6, and it predicted the changes between one laboratory's films no better than assuming none. In–Zn and In–Ga–Zn oxides read 0.45 to 0.75, and no oxide of Hf or Zr could be checked. Other temperatures are nearly unchecked, and the cold values can be much lower still, as Si₃N₄'s was at 100 K.", "at_300_k_w_per_m_k": 1.14, "along_x_y_and_z_at_300_k_w_per_m_k": [1.25, 1.1, 1.09], "by_temperature_w_per_m_k": {"100 K": 0.429, "150 K": 0.676, "200 K": 0.872, "250 K": 1.02, "300 K": 1.14, "400 K": 1.31, "500 K": 1.42, "600 K": 1.49}}, "dielectric_response": {"method": "Perturbation theory in r²SCAN+rVV10 by our DFT code, on a shifted 2×2×2 mesh, with the ions' part from the harmonic modes at Γ. One soft mode can dominate that part in a cell.", "known_error": "These weren't themselves checked against measurements. In 356 oxide cells both constants were a median 2% above those of a method in VASP, whose static constant erred by about 25% against measured oxides. That one was 1.6 to 1.8 times too high for five of nine films with much La or Zr, and only 0.4 to 0.6 of the four highest measured constants, those of Nb₂O₅, SrTa₂O₆, LaLuO₃ and a bismuth borate.", "electronic_dielectric_constant": 3.34, "static_dielectric_constant": 6.75, "mean_born_charges_e": {"B": 2.06, "N": -2.17, "O": -1.9, "Si": 3.31}}, "notes_on_the_results": {"caution": ["In this cell, as last relaxed in r²SCAN+rVV10 by our DFT code, boron has only two neighbours within 2 Å at 1 of 15 sites. The learned potential's fast quench often leaves such atoms, which a real glass needn't have. In r²SCAN+rVV10, cells with them typically have a harmonic mode at 1,800 to 2,100 cm⁻¹, which cells without them lack."]}, "run_times": ["r²SCAN+rVV10 relaxation, perturbation theory with a field and Allen–Feldman sums in our DFT code (100 atoms): 323 s on 16 vCPUs (AMD EPYC)."]}